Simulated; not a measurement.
{"formula": "CaTiSiO5", "space_group": "C2/c", "property": "point defect", "of": {"defect": "Ca vacancy"}, "method": {"name": "DD-RSH-CAM supercell at one k-point, with the atoms held where r²SCAN left them after a search in PBEsol, and corrected for its size", "program": "VASP 6.6.1, with our DFT code for the band gap and the permittivities, and pydefect 0.10.1 for the correction"}, "notes": ["Charges from +4 to −2 were calculated, in a supercell of 80 atoms whose images lie 9.9 Å apart. There, at one mean-value k-point, away from Γ, VASP relaxed 45 defect structures with PBEsol, and then, with r²SCAN, the best at each charge that the defect held. A relaxation stops, often at its first step in the second functional, once it is predicted to gain under 4 meV more in the first or 8 meV in the second, and that gain is counted. One that runs out of steps may have up to 50 meV left. The size correction (after Kumagai and Oba) uses a static permittivity of 13 to 191 by axis.", "At a charge of 0 or above, the vacancy's holes can bond the anions around it in many ways. So further starting structures brought those anions together, or moved one towards the empty site. The most promising new structures, if any, were also relaxed in r²SCAN, and count where it finds them clearly lower. A still lower one isn't ruled out.", "Only the nearest neighbours are listed, so longer bonds may be left out.", "The remaining notes are on the crystal's structure and ground state.", "A measured crystal that otherwise matches it is reported with a distortion to a lower symmetry, which the calculated one lacks.", "In a wide-gap oxide of Ti, V, Nb, Ta, Mo or W, the gap in r²SCAN is typically 0 to 15% below the measured edge of absorption, by our tests."], "caution": "Some of these results are doubtful; see the notes after them.", "values": {"host_band_gap_eV": 6.35, "stable_charges": null, "transition_levels": [{"charges": "+3/+1", "above_valence_band_eV": null, "below_conduction_band_eV": null}, {"charges": "+1/-1", "above_valence_band_eV": 2.13, "below_conduction_band_eV": 4.22}, {"charges": "-1/-2", "above_valence_band_eV": 2.58, "below_conduction_band_eV": 3.77}]}, "structure": {"cell": {"a": 6.574, "b": 8.697, "c": 7.038, "beta": 113.81}, "sites": [["Ca", "4e", 0, 0.3296, 0.25], ["Ti", "4a", 0, 0, 0], ["Si", "4e", 0, 0.681, 0.25], ["O", "4e", 0, 0.0702, 0.25], ["O", "8f", 0.1013, 0.2125, 0.6169], ["O", "8f", 0.1853, 0.4352, 0.9102]], "relaxed_in": "r²SCAN", "starting_structure": "a calculated one from the Materials Project"}, "ground_state": {"method": "r²SCAN", "program": "our DFT code", "energy_above_hull_meV_per_atom": 0, "magnetic_order": "none"}, "notes_on_the_results": {"notes": ["VASP then ran DD-RSH-CAM on seven of the defect's structures and on the perfect cell, with the atoms held. Those are the states that were stable in r²SCAN or might become so, and the hybrid hasn't tested any other charge. The valence-band top is the perfect cell's highest level, moved by r²SCAN's step from its k-point to the true top, and the gap of 6.4 eV is DD-RSH-CAM's by our DFT code. DD-RSH-CAM's share of exact exchange falls from 100% at short range to 24% at long range, which is the inverse of the crystal's electronic permittivity, and is half way between at 0.3 Å. Where a band edge is made of d levels whose shell isn't full, DD-RSH-CAM's gap can be far too wide: by 1 to 3 eV in the monoxides from MnO to NiO (Liu et al., 2020, J. Phys.: Condens. Matter 32, 015502). In our tests it is 0.7 eV too wide in TiO₂, whose shell is empty, and in LiCoO₂, whose cobalt has no moment, it is 6.5 eV where HSE06 gives 4.2.", "The study in r²SCAN has these doubts. The closed shell at a charge of +2 came out unstable beside a stable open one, from whose structure it wasn't started. So a lower form or spin of it may have been missed, and its energy and levels aren't settled. With the Fermi level at the valence-band top, Ti on Ca's site and a distant vacancy of Ti together may cost less, so there this vacancy may turn into such a pair. The hybrid ran only on its structures, so a level beside a charge of +2 isn't settled here either.", "A hybrid can put a charge's structures and spins in another order than r²SCAN does, and tends to favour bonds between anions. So any other one that r²SCAN had relaxed was to be repeated too, if by r²SCAN's differences of energy it would come within 0.2 eV of being stable in DD-RSH-CAM, or within 0.8 eV where it has more such bonds than r²SCAN's choice. That added one run, at a charge of 0, but that changes none of the stable states.", "The level (+3/+1) isn't settled, and came out 1.62 eV above the valence-band top and 4.73 eV below the conduction-band bottom. It takes more than one electron at once (negative U), and there the charge +2 lies 0.64 eV higher. (+1/−1) lies 2.13 eV above the valence-band top and 4.22 eV below the conduction-band bottom. It takes more than one electron at once (negative U), and there the charge 0 lies 0.24 eV higher. (−1/−2) lies 2.58 eV above the valence-band top and 3.77 eV below the conduction-band bottom.", "At a charge of −2, its 7 nearest O (at first 2.26 to 2.60 Å away) move about 0.1 Å outwards. At a charge of −1, with one unpaired electron and 80% of the atoms' spin on one O, its 7 nearest O (at first 2.26 to 2.60 Å away) move by up to 0.2 Å outwards and 0.1 Å inwards. At a charge of +1, with one unpaired electron and 80% of the atoms' spin on one O, one O atom nearby moves 1.8 Å towards the site, and then has 1 O at 1.37 Å. At a charge of +3, with one unpaired electron and 77% of the atoms' spin on one O, one O atom nearby moves 1.8 Å, and then has 2 O at 1.45 to 1.51 Å.", "At a charge of +3, DD-RSH-CAM leaves a force of 2.0 eV/Å, net of any in the perfect cell, on an atom, so that state might gain up to some tenths of an eV by relaxing.", "Where this defect's charge is +4, +3, +2 or +1, an atom has left its site, or a carrier lies some way off, so the defect has no clear centre. The size correction's point charge is then put at whichever of several places, among the defect's parts, makes the correction largest. One point charge describes so extended a defect only roughly, so those energies and their levels are less sure.", "Any figure here that rests on the energy at a charge of +3 may be only rough. The size correction takes the defect for one point charge, which fits at least one of its states there poorly.", "Separate calculations, on this crystal or similar ones, suggest that, at a charge of +4, the vacancy may have a lower structure than this search found, in which an atom of another element has left its own site for the empty one. So the values that this is estimated to change most aren't given, and others may be off by some tenths of an eV. The other values and notes are for the structures that were found, which may persist behind a barrier that wasn't calculated."], "on_the_method": {"known_error": "This sort of defect wasn't checked systematically, but donors' levels deeper than 0.1 eV were 0.4 eV from measured ones on average, and anion vacancies' 0.2 eV."}}, "run_times": {"this_property": ["Our DFT code, r²SCAN DFPT permittivity and Born charges with their ground state (16 atoms, 48 k-points, further k-points of its own for the field's response): 12 s on 16 vCPUs (AMD EPYC).", "Our DFT code, RPA@r²SCAN dielectric matrix at one q-point with its ground state (16 atoms, 3 k-points, 768 empty bands, 150 eV screening cutoff): 13 s on 16 vCPUs (Intel Xeon).", "Our DFT code, DD-RSH-CAM single point (16 atoms, 30 k-points): 47 s on 16 vCPUs (Intel Xeon).", "Our DFT code, DD-RSH-CAM's screened stand-in single point with band energies (16 atoms, 30 k-points, bands at 5 k-points): 41 s on 16 vCPUs (AMD EPYC).", "Our DFT code, r²SCAN single point (16 atoms, 48 k-points): 8 s on 4 vCPUs (AMD EPYC).", "Our DFT code, HSE06 single point with band energies (16 atoms, 30 k-points, bands at 5 k-points): 61 s on 16 vCPUs (AMD EPYC).", "Our DFT code, r²SCAN single point with band energies (16 atoms, 120 k-points, bands at 4 k-points): 12 s on 4 vCPUs (AMD EPYC).", "Our DFT code, r²SCAN DFPT Γ-point phonons, permittivity and Born charges with their ground state (16 atoms, 48 k-points, further k-points of its own for the field's response): 27 s on 16 vCPUs (AMD EPYC).", "Our DFT code, r²SCAN DFPT Γ-point phonons with their ground state (16 atoms, 245 k-points): 56 s on 16 vCPUs (AMD EPYC).", "pydefect, finite-size charge corrections, 45 runs: 2 to 5 s each on 4 vCPUs, summing to 2.2 min.", "Its runs, timed or not, include those on the perfect crystal, and the semilocal search for the defect's structures."]}}